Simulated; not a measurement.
{"formula": "La2Pt5Ga4", "space_group": "Fmmm", "property": "relaxed structure and formation energy", "method": {"name": "r²SCAN", "program": "our DFT code", "known_error": "On alloys and other crystals with few anions or none in our tests, it missed measured formation enthalpies by 0.05 eV per atom and volumes by 1.5% on average. Its competing phases and elements may have used any of our builds. Put on one zero, their energies agreed within 0.13 meV per atom in nine of ten, but about one magnetic run in fifty ended in another state."}, "notes": ["A learned potential took the relaxation's first steps, and DFT finished it. No distortion of lower symmetry was looked for, except any that an order of spins or orbitals brings, so the crystal may be unstable against one.", "The values with spin–orbit coupling rest on a further run, with no atom moved. All the others leave it out. In our tests on six compounds, our DFT code and VASP differed by 0.01 eV per atom on average in the coupling's effect on the formation energy.", "The hull is built from a list of measured and predicted phases of these elements, in the same method. Most of those were relaxed by a learned potential and then loosely by DFT, which in a few left the potential's cell as it was.", "In our tests the cohesive energies of 22 transition metals missed by 0.4 eV per atom on average, and a compound carries its elements' errors in proportion.", "The states at the Fermi level are averaged over about 0.1 eV.", "A label such as Pt1 counts that element's sites, in the structure's order.", "The formation energy is relative to double hcp La, fcc Pt and α-Ga.", "Our list of phases has no other structure of this formula, so none was compared."], "structure": {"cell": {"a": 5.651, "b": 9.736, "c": 15.495}, "sites": [["La", "8i", 0, 0, 0.3685], ["Pt", "4a", 0, 0, 0], ["Pt", "8e", 0.25, 0.25, 0], ["Pt", "8f", 0.25, 0.25, 0.25], ["Ga", "16m", 0, 0.1597, 0.1283]], "relaxed_in": "r²SCAN", "before_relaxation": {"source": "a guess, made by putting other elements into a known structure and scaling its cell", "space_group": "Fmmm", "cell": {"a": 5.698, "b": 9.851, "c": 15.347}, "sites": [["La", "8i", 0, 0, 0.3634], ["Pt", "4a", 0, 0, 0], ["Pt", "8e", 0.25, 0.25, 0], ["Pt", "8f", 0.25, 0.25, 0.25], ["Ga", "16m", 0, 0.1605, 0.1272]]}}, "values": {"formation_energy_eV_per_atom": -0.985, "energy_above_hull_meV_per_atom": 55, "cohesive_energy_eV_per_atom": 5.31, "band_gap_eV": 0.0, "states_at_fermi_level_per_eV_per_atom": 0.43, "unenhanced_sommerfeld_coefficient_mJ_per_K2_per_mol_of_atoms": 1.01, "density_g_per_cm3": 11.94, "volume_Å3_per_atom": 19.38, "magnetic_order": "none", "formation_energy_with_spin_orbit_eV_per_atom": -0.964, "band_gap_with_spin_orbit_eV": 0.0, "states_at_fermi_level_with_spin_orbit_per_eV_per_atom": 0.44, "dimensions_of_bonding": 3, "is_polar": false, "nearest_neighbours_Å": {"Pt–Ga": 2.51, "La–Ga": 3.23}, "neighbours": {"La": "6 Ga (4 at 3.23 and 2 at 3.31 Å), 10 Pt (4 at 3.36, 4 at 3.47 and 2 at 3.48 Å) and 1 La at 4.07 Å [2 more Ga at 4.03 Å]", "Pt1": "4 Ga at 2.52 Å, 4 Pt at 2.81 Å and 4 La at 3.48 Å [icosahedron]", "Pt2": "4 Ga at 2.59 Å, 4 Pt (2 at 2.81 and 2 at 2.83 Å) and 4 La at 3.47 Å", "Pt3": "4 Ga at 2.51 Å, 2 Pt at 2.83 Å and 4 La at 3.36 Å", "Ga": "5 Pt (2 at 2.51, 1 at 2.52 and 2 at 2.59 Å), 3 Ga (1 at 3.11 and 2 at 3.33 Å) and 3 La (2 at 3.23 and 1 at 3.31 Å)"}, "lowest_mixture_of_other_formulas": [{"formula": "LaPt3Ga2", "space_group": "P6/mmm", "share_of_atoms": 0.545, "formation_energy_eV_per_atom": -1.013, "structure_is_from": "the Materials Project"}, {"formula": "LaPt2Ga2", "space_group": "P4/nmm", "share_of_atoms": 0.455, "formation_energy_eV_per_atom": -1.074, "structure_is_by_analogy": true}], "energy_above_that_mixture_meV_per_atom": 55}, "notes_on_the_results": {"notes": ["No lower state came from starting with parallel or opposed spins."]}, "run_times": {"relaxation_and_ground_state": ["The learned potential PET-MAD, first guess at the structure, which DFT may not use (11 atoms): 9 s on 4 vCPUs (AMD EPYC).", "Our DFT code, r²SCAN single point, 9 runs (11 atoms): from 10 s (192 k-points, light settings) to 28 s (189 k-points, spin-polarised, light settings) on 4 vCPUs, summing to 2.7 min.", "Our DFT code, r²SCAN single point, 4 runs (22 atoms, 96 k-points, spin-polarised, light settings): 17 to 28 s each on 16 vCPUs (AMD EPYC), summing to 88 s.", "Our DFT code, r²SCAN relaxation (11 atoms, 192 k-points, 5 steps): 13 s on 16 vCPUs (AMD EPYC).", "Our DFT code, r²SCAN single point with band energies (11 atoms, 245 k-points, bands at 200 k-points): 21 s on 16 vCPUs (Intel Xeon).", "Our DFT code, r²SCAN single point with density of states (11 atoms, 5×5×5 k-mesh, 10×10×10 k-mesh for the density of states): 13 s on 16 vCPUs (Intel Xeon).", "Our DFT code, r²SCAN+SOC single point with density of states (11 atoms, 5×5×5 k-mesh, 10×10×10 k-mesh for the density of states): 1.7 min on 16 vCPUs (Intel Xeon).", "Together these used 74 vCPU-minutes."]}}